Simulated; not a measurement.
{"material": "amorphous Sb₃₃Ge₂₇Te₄₀", "family": "selector and phase-change alloys", "design": {"base": "Ge", "second": "Te", "second_percent": 40, "third": "Sb", "third_percent": 33, "fourth": null, "fourth_percent": 0}, "nominal_atomic_percent": {"Ge": 27.0, "Sb": 33.0, "Te": 40.0}, "method": "A learned potential (a NEP) cooled 6 melts of about 100 atoms (starting temperature 1200 K) at 0.7 to 2.1 K/ps, under 0.3 GPa, and another, PET-MAD, annealed them. r²SCAN+rVV10 then relaxed each glass's atoms and volume at 0 K. The melts were cooled under a load, which was chosen to bring six trial glasses near their measured densities. So fast a quench leaves more disorder than a real glass has, and the composition may really crystallise or unmix. The cells were relaxed in r²SCAN+rVV10 at one k-point, without spin, first by VASP and then more tightly by our DFT code, which moved a cell's atoms by up to 1.52 Å. The density, the neighbours, the spectrum and HSE06's levels are our DFT code's, of the cells as it left them. The moduli, the formation energy and any dielectric constant are VASP's, of the cells as VASP had left them. A cell counts as relaxed if no force is over 0.15 eV/Å. A learned potential proposes how the ions follow a strain or a field, and directions in which it slides are pinned. That can leave one cell's modulus a fifth too high. The moduli are Voigt's averages, an upper bound. Neighbours are counted within 0.4 Å of the sum of their covalent radii but not across four-membered rings, and their means are over the atoms. The mean bond length averages each kind of bond's median. The formation energy is from the elements' crystals and molecules, whose runs had their own cutoff and k-meshes, with no correction. The electrons' responses are plain r²SCAN's. The spectrum is our DFT code's, of independent electrons on a 2×2×2 mesh, with the empty bands raised by HSE06's shift. Tauc's line is fitted where α is 100,000 to 400,000 per cm. The index is at 1550 nm, from that spectrum alone. The index leaves out the defects' absorption, below the Tauc gap or under 0.25 eV in r²SCAN. A nearly gapless cell's index can be a fifth from the others'. In plain r²SCAN the mean gap of the cells is 0.46 eV at Γ, but 0.16 eV on the spectrum's mesh, so a gap at Γ can overstate a cell's band gap.", "check_against_measurements": {"summary": "Against measurements on chalcogenide films and glasses, this method's mean error, and its root-mean-square error in a change, were: density 3% low and 4% (32 cases, and 1 with no value); Young's modulus 14% low and 20% (32 cases); index 7% high and 11% (18 cases); dielectric constant κ 4% high and 24% (8 cases, and 2 with no value); Tauc gap 22% low and 29% (27 cases). Over amorphous materials of all sorts, they were 1% high and 2% for 50 bond lengths, and 1% high and 13% for 53 coordination numbers. Between like materials the Tauc gap did no better than predicting no change. There were too few cases to judge dielectric constant κ. No formation energy or thermal conductivity was compared. The check didn't have our DFT code's relaxation, spectra and levels, so the errors with those are untested.", "properties": {"density": {"bar": "met", "least_change_taken_as_resolved": "10%"}, "Young's modulus": {"bar": "missed, with an error in a change of 20%, against a bar of 13% and 44% for predicting no change", "least_change_taken_as_resolved": "22%"}, "refractive index": {"bar": "missed, with an error in a change of 11%, against a bar of 3.5% and 22% for predicting no change", "least_change_taken_as_resolved": "13%"}, "mean bond length": {"bar": "missed, with an error in a change of 2.7% among films, against a bar of 2% and 22% for predicting no change", "least_change_taken_as_resolved": "4%"}, "mean coordination number": {"bar": "missed, with an error in a change of 13% (15% among films), against a bar of 10% and 69% for predicting no change", "least_change_taken_as_resolved": "17%"}}, "failed": {"Tauc gap, between like materials": "an error in a change of 29%, against a bar of 9% and 24% for predicting no change"}}, "density_g_per_cm3": {"mean": 5.74, "standard_error": 0.024, "cells": 6}, "youngs_modulus_gpa": null, "refractive_index": null, "tauc_gap_ev": {"mean": 0.437, "standard_error": 0.068, "cells": 6}, "mean_coordination": {"mean": 2.983, "standard_error": 0.02, "cells": 6}, "mean_bond_length_angstrom": {"mean": 2.758, "standard_error": 0.003, "cells": 6}, "formation_energy_ev_per_atom": {"mean": 0.07, "standard_error": 0.002, "cells": 6}, "reuss_lower_bound_on_youngs_modulus_gpa": null, "neighbours": {"Ge": {"Ge": {"number": 0.926, "median_distance_angstrom": 2.497}, "Sb": {"number": 0.87, "median_distance_angstrom": 2.702}, "Te": {"number": 1.92, "median_distance_angstrom": 2.68}}, "Sb": {"Ge": {"number": 0.712, "median_distance_angstrom": 2.702}, "Sb": {"number": 1.242, "median_distance_angstrom": 2.917}, "Te": {"number": 1.232, "median_distance_angstrom": 2.889}}, "Te": {"Ge": {"number": 1.296, "median_distance_angstrom": 2.68}, "Sb": {"number": 1.017, "median_distance_angstrom": 2.889}}}, "spectrum": {"note": "Near and below the gap it includes the defect states that so fast a quench leaves. There one cell's transition can dominate, and so coarse a mesh can exaggerate it. Points that those lowest transitions dominate are left out.", "photon_energy_ev": [0.9, 1.4, 1.9, 2.4, 2.9, 3.4], "epsilon_2": [10.586, 16.237, 19.384, 20.491, 20.226, 17.744]}, "each_cells_hse06_gap_between_levels_at_gamma_ev": [0.381, 0.863, 0.634, 0.76, 0.654, 0.514], "hse06_shift_of_the_spectrum_ev": 0.231, "each_cells_refractive_index": null, "notes_on_the_results": {"why_null": "Values of youngs_modulus_gpa, reuss_lower_bound_on_youngs_modulus_gpa, refractive_index and each_cells_refractive_index that aren't known to be sound are left out.", "remarks": ["1 of the 6 melts showed Bragg peaks at first, and ended amorphous only when cooled again, faster.", "Cell 1 gave no response to a field. As VASP had left it, its gap in r²SCAN is under 0.25 eV, which is too narrow for a finite field.", "Cell 2 gave no response to a field. As VASP had left it, its gap in r²SCAN is under 0.25 eV, which is too narrow for a finite field.", "Cell 3 gave no response to a field. As VASP had left it, its Born charges missed their sum rule by over 0.1 e an atom, as a stalled run's can, and it is left out.", "Cell 4 gave no response to a field. The electrons didn't reach self-consistency.", "HSE06's highest filled and lowest empty levels at Γ may be a defect's.", "HSE06's shift is how much further apart it puts the six levels on each side of the gap, on average, than r²SCAN does.", "Tauc's line is fitted to the cells' mean r²SCAN spectrum of independent electrons, raised by HSE06's shift, where α is 100,000 to 400,000 cm⁻¹.", "The cells that have a spectrum have a mean density of 5.740 g/cm³."]}, "run_times": ["melt and quench on a learned NEP in LAMMPS, and an anneal on PET-MAD-S 1.6, 6 runs (97 to 103 atoms): 965 to 1,446 s each on 4 vCPUs (AMD EPYC).", "r²SCAN+rVV10 relaxation in our DFT code, 6 runs (97 to 103 atoms): 74 to 230 s each on 8 vCPUs (AMD EPYC, Intel Xeon).", "r²SCAN optical spectrum and HSE06 levels in our DFT code, 6 runs (97 to 103 atoms): 115 to 292 s each on 16 vCPUs (AMD EPYC, Intel Xeon)."]}